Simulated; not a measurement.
{"formula": "CoNiSi4", "space_group": "P4/mmm", "property": "surface energy and work function", "of": {"face": "(0 0 1)", "termination": "half a plane of Ni, with 2 Si at 1.36 Å beneath it as cut"}, "method": {"name": "r²SCAN on a slab", "program": "dft", "known_error": "In our r²SCAN tests, work functions were 0.2 eV too low on average and up to 0.7 (37 faces of 16 crystals), and five elements' mean surface energies within 21% of measurement; compounds' are untested."}, "notes": ["The slab has no spin, so any moment that Ni would take up at the face is left out.", "The surface stress is rough: in our test on one face of a metal, it went from 0.8 to 1.9 N/m with the mesh and the thickness.", "The cut leaves half of one plane on each side, and a face that ends in a whole plane can have very different values.", "The cut breaks 28.1 Ni–Si (2.32 Å) bonds per nm², for the two new faces together.", "The slab is bare and stoichiometric. A learned potential (PET-OMat) chose its cut and starting positions, from which r²SCAN relaxed it. A reconstruction may have been missed, and no other thickness was tried."], "values": {"surface_energy_J_per_m2": 2.21, "work_function_eV": 4.58, "tensile_surface_stress_averaged_over_directions_N_per_m": 0.9, "outer_atoms_move_out_from_slab_middle_A": {"Ni": -0.24}}, "structure": {"cell": {"a": 3.773, "c": 5.33}, "sites": [["Co", "1a", 0, 0, 0], ["Ni", "1d", 0.5, 0.5, 0.5], ["Si", "4i", 0, 0.5, 0.2458]], "relaxed_in": "r²SCAN", "starting_structure": "an ordered model of a disordered alloy, made by putting other elements into a structure from the Materials Project or the Crystallography Open Database and relaxing it with the learned potential PET-OMat", "slab": {"atoms": 36, "thickness_A": 16.0, "surface_cell": {"a": 5.34, "b": 5.34, "gamma": 90.0}}}, "ground_state": {"method": "r²SCAN", "program": "dft", "energy_above_hull_meV_per_atom": 0, "magnetic_order": "none"}, "notes_on_the_results": {"notes": ["Another cut of this face gives 2.23 J/m², as the mean of its two sides."]}, "run_times": {"this_property": ["The learned potential PET-OMat, first guess at the structure, which DFT may not use (6 atoms): 8 s on 4 vCPUs (Intel Xeon).", "The learned potential PET-OMat, screening and relaxations of candidate slabs, 3 runs (at most 112 atoms): from 47 s (1 face) to 2.1 min (13 faces) on 16 vCPUs, summing to 4.0 min.", "r²SCAN relaxation in a fixed cell, 5 runs (cell with vacuum): from 22 s (36 atoms, 49 k-points, 5 steps) to 35 s (48 atoms, 40 k-points, 5 steps) on 16 vCPUs (AMD EPYC), summing to 2.2 min.", "r²SCAN single point, 7 runs: from 8 s (12 atoms, 1,573 k-points) to 69 s (48 atoms, 90 k-points, cell with vacuum) on 16 vCPUs (AMD EPYC), summing to 3.3 min.", "r²SCAN single point, 2 runs (6 atoms, 2,970 k-points): 30 to 53 s each on 4 vCPUs.", "Together these used 2.6 vCPU-hours.", "These runs were for 5 cuts of its faces together."]}}